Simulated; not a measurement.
{"material": "amorphous SiO₂/largely crystalline HfO₂ with an oxide layer of 75% Tm and 25% Po", "family": "dipole layers between amorphous silica and largely crystalline hafnia", "design": {"dopant": "Po", "codopant": "Tm", "share": 75}, "added_cations_1e14_per_cm2": {"Po": 1.81, "Tm": 5.44}, "method": "Learned potentials made this structure. NEP89 quenched the two films, and PET-MAD relaxed them, and then, with every mass set to 25 u, melted the middle of the stack at 5000 K, held it at 3200 K for 4.5 ps, cooled it to 1400 K in 9 ps and then to 100 K, and relaxed it. r²SCAN in our DFT code at 500 eV (PAW, Γ point, dipole correction) then relaxed it for up to 12 steps, towards 0.12 eV/Å. Atoms tagged 0 stayed where the potentials put them, and those tagged 2 moved as one body. The undoped stacks' and crystalline oxides' values were calculated beforehand in our DFT code, with the same PAW files. A threshold shift is the vacuum step of a blank, which is the same stack with a layer of HfO₂, less this stack's. The learned potential is poor for open 4f shells, so it melted Lu in place of Tm, and only the DFT relaxation tells the two apart. There Tm is trivalent, with its 4f electrons held in the core, so their levels are left out of the gap.", "check_against_measurements": "This method missed its check: for six elements, differences between mean shifts were 0.32 V off, where 0.25 was allowed and predicting no change gives 0.44. That supports a large change's direction, and not its size. The other quantities are unchecked. No measured shift was compared for Po. No measured shift was compared for Tm.", "limits": "There is no silicon channel, gate metal or fixed charge, and the layer was put at the interface by hand. The potentials have no explicit long-range electrostatics. PET-MAD's energies favour large dipoles more than r²SCAN's do, so it probably exaggerates differences between layers. The slab's free faces can set its gap. The melt's height is fixed by an assumed volume for each oxide, which the added thickness mostly repeats.", "note": "This is one small glass. Its step scatters from glass to glass by 0.6 to 1.2 V, depending on the layer, so only the mean of many is a prediction. A state's shares are as our DFT code divides it among the atoms, and another division would give other shares.", "caution": "Some of these results are doubtful; see the notes after them.", "zero_of_the_shifts": "The blank only adds HfO₂ to HfO₂, which should shift nothing, yet its vacuum step lies 0.26 ± 0.05 V from that of the stack with no layer, for an unknown cause. So the zero of these shifts is unsure by about that much, and those from the blank were mostly more negative than the measured ones.", "threshold_shift_of_all_cells_V": {"mean": -0.529, "standard_error": 0.073, "cells": 125, "mean_from_the_stack_with_no_layer": -0.262}, "r2SCAN": {"vacuum_step_hafnia_less_silica_eV": 0.212, "slab_gap_eV": 3.564, "highest_filled_state_shares": {"O": 0.96, "Si": 0.0, "Hf": 0.01, "Tm": 0.0, "Po": 0.03}, "lowest_empty_state_shares": {"O": 0.49, "Si": 0.05, "Hf": 0.04, "Tm": 0.02, "Po": 0.4}, "threshold_shift_V": -0.986, "largest_force_left_eV_per_angstrom": 0.165, "dopants": {"Po": {"effective_coordination_number": 3.22, "oxygen_bond_angstrom": 2.044, "share_of_its_oxygens_on_Si": 0.0, "share_of_its_oxygens_on_Hf": 0.86}, "Tm": {"effective_coordination_number": 5.26, "oxygen_bond_angstrom": 2.186, "share_of_its_oxygens_on_Si": 0.38, "share_of_its_oxygens_on_Hf": 0.69}}, "Si_O_Si_bridges": 42, "oxygens_on_one_Si": 11, "O_O_bonds": 0}, "structure_from_the_learned_potentials": {"cell_angstrom": [10.5, 10.5, 29.0], "elements": "O O O O O O Si O O O O Si O Si O O O O O O Si Si O O O Si O O Si Si O O Si O O O Si Si O O O Si O Si O Si O O O O O Si Si Si O O Si Si O Si O Si O Si O O O Si O O O Si O O O Hf O O O Hf Hf Hf O O O Hf Hf O O O O O O O O O O O Hf O O Hf O Hf O Hf O O Hf Hf O O Hf O O Hf Hf Hf O O O O O Hf Hf Hf O O O O O O Hf O O O Hf Hf O O Hf Hf O O O O O Tm O O O O Tm O Tm O Po Po Tm O O O Tm O Tm", "tags": "100011010110110101000100011010111101001101001011100110001101101100100010121122221211212212122221111112212112212121122112222121111212211211122212111111111111111111111", "positions_angstrom": [[10.335, 6.027, 13.581], [0.661, 9.747, 8.278], [6.392, 0.08, 6.014], [7.056, 6.276, 7.903], [9.014, 0.531, 11.628], [6.658, 5.002, 10.129], [3.548, 4.322, 8.525], [8.462, 8.536, 14.837], [1.014, 5.761, 5.655], [1.948, 9.437, 10.663], [5.296, 1.901, 13.432], [2.032, 4.522, 5.954], [2.107, 3.48, 11.52], [6.303, 8.925, 9.963], [0.21, 8.219, 6.16], [8.525, 2.07, 9.524], [8.786, 9.761, 7.003], [3.48, 5.181, 9.907], [6.623, 9.384, 8.428], [3.448, 2.837, 9.172], [7.683, 5.137, 8.834], [5.651, 9.5, 15.482], [4.848, 4.446, 7.556], [6.923, 8.059, 6.078], [3.56, 4.6, 5.302], [10.476, 5.701, 9.529], [4.755, 3.495, 11.469], [0.083, 6.417, 8.067], [1.355, 10.476, 9.542], [8.781, 2.547, 8.028], [7.122, 7.56, 10.258], [3.42, 5.438, 12.72], [4.475, 0.483, 13.22], [5.673, 10.003, 13.837], [0.452, 0.403, 5.9], [9.96, 2.965, 11.491], [10.4, 6.648, 6.457], [6.131, 1.59, 6.581], [0.602, 4.197, 9.526], [8.31, 5.958, 12.167], [1.228, 3.154, 5.505], [0.83, 3.03, 10.648], [7.602, 1.926, 7.14], [0.953, 1.858, 6.466], [0.347, 6.466, 10.928], [5.069, 4.354, 5.949], [8.888, 5.688, 9.722], [4.626, 8.692, 9.959], [5.834, 6.663, 12.297], [2.431, 1.623, 7.076], [10.278, 2.245, 7.52], [3.565, 9.748, 10.525], [8.678, 1.973, 11.156], [3.51, 1.493, 8.268], [5.62, 2.829, 5.629], [5.017, 1.381, 7.734], [6.902, 6.265, 11.234], [5.92, 3.089, 12.494], [8.871, 6.285, 5.97], [3.454, 4.499, 11.45], [0.994, 1.477, 9.979], [7.275, 6.494, 6.312], [4.435, 10.309, 16.257], [9.833, 6.733, 12.22], [2.263, 4.556, 7.566], [8.531, 4.134, 7.896], [6.629, 9.934, 11.104], [10.399, 9.663, 6.833], [6.222, 5.468, 5.557], [3.064, 0.186, 9.077], [9.599, 8.326, 12.411], [7.186, 9.444, 6.892], [7.517, 5.634, 15.571], [4.071, 10.039, 23.685], [9.505, 0.399, 14.28], [0.413, 10.41, 18.33], [9.307, 2.392, 21.684], [7.567, 7.599, 23.64], [7.573, 10.041, 23.688], [5.818, 3.64, 23.268], [5.84, 2.771, 19.521], [7.57, 0.981, 22.163], [4.115, 0.212, 11.626], [9.918, 3.574, 14.251], [4.068, 2.346, 23.635], [2.32, 2.512, 19.482], [4.073, 6.226, 22.162], [9.32, 10.362, 21.874], [9.283, 1.272, 17.664], [4.067, 4.789, 23.693], [6.255, 9.199, 18.738], [2.313, 2.386, 21.682], [0.573, 4.786, 23.698], [9.315, 7.64, 21.682], [5.822, 10.363, 21.87], [7.689, 1.185, 19.937], [4.088, 1.249, 20.078], [4.08, 6.296, 20.177], [0.571, 5.011, 18.099], [7.571, 3.817, 19.615], [0.443, 1.149, 19.942], [5.822, 8.891, 23.26], [5.816, 2.389, 21.68], [3.944, 4.572, 17.344], [7.568, 4.79, 23.697], [9.266, 2.682, 19.443], [6.924, 10.378, 16.146], [0.563, 2.344, 23.638], [9.317, 3.64, 23.272], [8.23, 4.661, 14.145], [5.822, 5.11, 21.878], [3.845, 8.558, 19.136], [7.57, 6.229, 22.168], [3.978, 2.714, 16.205], [4.058, 3.673, 19.375], [2.324, 8.888, 23.26], [0.574, 6.223, 22.165], [7.551, 0.044, 18.168], [2.093, 3.584, 17.784], [2.329, 7.635, 21.676], [7.562, 2.347, 23.64], [4.077, 7.596, 23.633], [9.321, 5.114, 21.885], [5.624, 7.392, 19.437], [4.07, 0.977, 22.16], [2.396, 7.301, 19.556], [0.542, 6.319, 20.034], [9.086, 9.336, 18.635], [0.935, 8.691, 19.121], [0.578, 7.594, 23.632], [5.531, 6.173, 17.927], [2.322, 5.108, 21.875], [9.321, 8.892, 23.265], [5.956, 3.738, 17.483], [2.313, 0.822, 18.128], [0.571, 10.035, 23.691], [9.671, 1.963, 15.592], [9.456, 7.57, 19.518], [7.582, 6.74, 19.894], [2.318, 10.36, 21.872], [0.569, 0.976, 22.165], [2.319, 3.639, 23.268], [3.095, 0.445, 13.973], [5.823, 7.638, 21.676], [6.289, 4.287, 13.52], [3.576, 5.283, 15.52], [0.619, 5.394, 16.074], [5.953, 2.122, 16.043], [7.853, 2.794, 15.231], [7.332, 2.612, 11.843], [0.539, 3.666, 19.744], [5.483, 7.936, 15.363], [7.894, 9.719, 12.769], [0.609, 10.317, 16.29], [2.627, 1.146, 15.909], [5.932, 1.339, 18.084], [10.326, 9.03, 14.665], [1.361, 4.506, 14.506], [4.314, 10.404, 18.458], [9.407, 3.795, 17.696], [9.474, 6.431, 17.953], [2.42, 6.049, 18.06], [5.037, 6.153, 14.226], [1.113, 2.528, 15.509], [7.572, 5.23, 17.699]]}, "structure_after_r2SCAN": {"cell_angstrom": [10.5, 10.5, 29.0], "elements": "O O O O O O Si O O O O Si O Si O O O O O O Si Si O O O Si O O Si Si O O Si O O O Si Si O O O Si O Si O Si O O O O O Si Si Si O O Si Si O Si O Si O Si O O O Si O O O Si O O O Hf O O O Hf Hf Hf O O O Hf Hf O O O O O O O O O O O Hf O O Hf O Hf O Hf O O Hf Hf O O Hf O O Hf Hf Hf O O O O O Hf Hf Hf O O O O O O Hf O O O Hf Hf O O Hf Hf O O O O O Tm O O O O Tm O Tm O Po Po Tm O O O Tm O Tm", "tags": "100011010110110101000100011010111101001101001011100110001101101100100010121122221211212212122221111112212112212121122112222121111212211211122212111111111111111111111", "positions_angstrom": [[10.177, 5.84, 13.476], [0.661, 9.747, 8.278], [6.392, 0.08, 6.014], [7.056, 6.276, 7.903], [9.018, 0.564, 11.726], [6.624, 4.893, 10.05], [3.548, 4.322, 8.525], [8.91, 8.221, 15.005], [1.014, 5.761, 5.655], [1.956, 9.407, 10.64], [5.416, 1.694, 13.356], [2.032, 4.522, 5.954], [2.091, 3.391, 11.453], [6.315, 8.879, 9.961], [0.21, 8.219, 6.16], [8.553, 2.007, 9.512], [8.786, 9.761, 7.003], [3.475, 5.162, 9.914], [6.623, 9.384, 8.428], [3.448, 2.837, 9.172], [7.683, 5.137, 8.834], [5.617, 9.105, 15.274], [4.848, 4.446, 7.556], [6.923, 8.059, 6.078], [3.56, 4.6, 5.302], [10.457, 5.68, 9.522], [4.704, 3.467, 11.577], [0.083, 6.417, 8.067], [1.35, 10.459, 9.544], [8.781, 2.547, 8.028], [7.008, 7.452, 10.22], [3.189, 5.379, 12.691], [4.495, 0.342, 13.138], [5.617, 9.747, 13.698], [0.452, 0.403, 5.9], [9.925, 2.991, 11.458], [10.4, 6.648, 6.457], [6.131, 1.59, 6.581], [0.571, 4.164, 9.478], [8.151, 5.884, 12.111], [1.228, 3.154, 5.505], [0.789, 3.005, 10.608], [7.602, 1.926, 7.14], [0.953, 1.858, 6.466], [0.32, 6.395, 10.934], [5.069, 4.354, 5.949], [8.883, 5.702, 9.714], [4.628, 8.676, 9.926], [5.575, 6.397, 12.132], [2.431, 1.623, 7.076], [10.278, 2.245, 7.52], [3.573, 9.712, 10.474], [8.664, 1.973, 11.147], [3.51, 1.493, 8.268], [5.62, 2.829, 5.629], [5.017, 1.381, 7.734], [6.773, 6.152, 11.164], [5.927, 3.006, 12.518], [8.871, 6.285, 5.97], [3.393, 4.444, 11.428], [0.958, 1.45, 9.958], [7.275, 6.494, 6.312], [4.434, 9.852, 16.11], [9.695, 6.626, 12.161], [2.263, 4.556, 7.566], [8.531, 4.134, 7.896], [6.728, 9.838, 11.135], [10.399, 9.663, 6.833], [6.222, 5.468, 5.557], [3.064, 0.186, 9.077], [9.437, 8.213, 12.279], [7.186, 9.444, 6.892], [7.842, 5.28, 15.66], [4.238, 9.272, 23.537], [9.679, 0.194, 14.353], [0.554, 9.673, 18.194], [9.474, 1.626, 21.536], [7.734, 6.832, 23.492], [7.74, 9.275, 23.54], [5.985, 2.873, 23.12], [6.011, 2.039, 19.392], [7.737, 0.215, 22.015], [4.157, 0.218, 11.536], [9.955, 3.396, 14.233], [4.235, 1.579, 23.487], [2.489, 1.802, 19.369], [4.24, 5.46, 22.014], [9.487, 9.596, 21.726], [9.468, 0.538, 17.52], [4.234, 4.023, 23.545], [6.4, 8.491, 18.475], [2.48, 1.619, 21.535], [0.74, 4.019, 23.55], [9.482, 6.873, 21.534], [5.989, 9.596, 21.723], [7.856, 0.404, 19.759], [4.284, 0.548, 19.933], [4.253, 5.581, 20.025], [0.76, 4.33, 18.002], [7.794, 3.054, 19.481], [0.583, 0.386, 19.822], [5.99, 8.125, 23.112], [5.983, 1.623, 21.532], [4.116, 3.948, 17.255], [7.735, 4.024, 23.549], [9.437, 1.884, 19.32], [6.965, 9.854, 15.881], [0.73, 1.577, 23.49], [9.484, 2.874, 23.124], [8.376, 4.569, 14.055], [5.989, 4.344, 21.73], [4.0, 7.889, 19.068], [7.737, 5.463, 22.02], [4.184, 2.261, 16.014], [4.213, 2.963, 19.219], [2.491, 8.121, 23.113], [0.741, 5.457, 22.017], [7.718, -0.675, 17.921], [2.252, 2.831, 17.61], [2.496, 6.868, 21.528], [7.73, 1.581, 23.493], [4.244, 6.83, 23.485], [9.488, 4.347, 21.738], [5.774, 6.729, 19.3], [4.237, 0.21, 22.012], [2.567, 6.606, 19.453], [0.736, 5.583, 19.9], [9.23, 8.607, 18.469], [1.068, 7.96, 19.014], [0.745, 6.828, 23.484], [5.639, 5.533, 17.759], [2.488, 4.341, 21.727], [9.488, 8.126, 23.118], [6.128, 3.091, 17.447], [2.461, 0.169, 18.064], [0.738, 9.268, 23.543], [9.694, 1.878, 15.604], [9.637, 6.873, 19.401], [7.719, 6.021, 19.705], [2.485, 9.593, 21.724], [0.736, 0.209, 22.017], [2.486, 2.873, 23.12], [3.123, 0.291, 13.888], [5.99, 6.872, 21.528], [6.306, 4.166, 13.573], [3.557, 4.717, 15.402], [0.778, 4.967, 16.048], [6.113, 1.587, 15.92], [7.877, 2.439, 15.085], [7.311, 2.64, 11.758], [0.681, 2.922, 19.588], [5.459, 7.55, 15.12], [7.992, 9.687, 12.869], [1.042, 9.573, 16.213], [2.682, 0.814, 15.924], [6.105, 0.652, 17.927], [10.626, 8.88, 14.492], [1.514, 4.14, 14.47], [4.467, 9.715, 18.301], [9.626, 3.021, 17.429], [9.639, 5.639, 17.935], [2.601, 5.314, 17.977], [4.864, 5.82, 14.072], [1.223, 2.178, 15.256], [7.709, 4.598, 17.681]]}, "notes_on_the_results": {"known_limit": "Where our DFT code holds a lanthanide's 4f shell in the core, it uses pslibrary's PAW files with an added f projector. That projector was set by agreement with VASP, so a repeat in VASP isn't wholly independent. "}, "run_times": ["melt and quench of 2 cells with the learned potential PET-MAD, 64 runs (165 atoms): 2,279 to 7,648 s each on 4 vCPUs (AMD EPYC, Intel Xeon).", "r²SCAN relaxation in our DFT code, 127 runs (165 atoms): 363 to 1,879 s each on 16 vCPUs (AMD EPYC, Intel Xeon).", "HSE06 single point in our DFT code, 4 runs (165 atoms): 775 to 1,304 s each on 16 vCPUs (AMD EPYC, Intel Xeon)."]}